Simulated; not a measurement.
{"formula": "CdInSbTe", "space_group": "R3m", "property": "surface energy and band edges", "of": {"face": "(1 1 -2 0)", "termination": "CdInSbTe, with CdInSbTe at 2.30 Å beneath it as cut"}, "method": {"name": "r²SCAN+rVV10 on a slab, with HSE06 for the band edges that are marked so", "program": "dft", "known_error": "In our tests on ten faces, ionisation energies were on average 0.4 eV off in HSE06 and 0.8 in r²SCAN, and up to 1.1 and 1.7 too low (MgO), and seven faces' affinities 0.3 and 0.4 eV off on average, and up to 0.9 and 1.2; the surface energy is untested."}, "notes": ["The cut breaks 3.3 Cd–Te (2.85 Å) and 3.3 In–Sb (2.81 Å) bonds per nm², for the two new faces together.", "The slab is bare and stoichiometric. A learned potential (PET-OMat) chose its cut and starting positions, from which r²SCAN+rVV10 relaxed it, with its middle held. A reconstruction may have been missed.", "The remaining notes are on the crystal's structure and ground state.", "The ground state's two gaps alone don't show whether spin–orbit coupling has inverted the bands.", "Without spin–orbit coupling, a narrow gap in r²SCAN+rVV10 of a compound of Sb, Te, Hg or Tl can be too wide as well as too narrow.", "With spin–orbit coupling a gap in r²SCAN+rVV10 is usually too narrow, unless the bands are inverted, so it needn't be nearer the real one than the gap without."], "caution": "Some of these results are doubtful; see the notes after them.", "values": {"surface_energy_J_per_m2": 0.46, "ionisation_energy_eV": 5.01, "electron_affinity_eV": 4.48, "ionisation_energy_hse06_eV": 5.16, "electron_affinity_hse06_eV": 4.34, "gap_at_face_eV": 0.52, "tensile_surface_stress_averaged_over_directions_N_per_m": 0.4, "outer_atoms_move_out_from_slab_middle_A": {"Te": 0.17, "In": -0.59, "Sb": 0.35, "Cd": -0.56}}, "structure": {"cell": {"a": 4.605, "c": 22.666}, "sites": [["Cd", "3a", 0, 0, 0], ["In", "3a", 0, 0, 0.4961], ["Sb", "3a", 0, 0, 0.123], ["Te", "3a", 0, 0, 0.6217]], "relaxed_in": "r²SCAN+rVV10", "starting_structure": "a calculated one, made by putting other elements into a structure from the Materials Project or the Crystallography Open Database and relaxing it with the learned potential PET-OMat", "slab": {"atoms": 40, "thickness_A": 23.0, "surface_cell": {"a": 7.98, "b": 8.01, "gamma": 70.6}}}, "ground_state": {"method": "r²SCAN+rVV10", "program": "dft", "energy_above_hull_meV_per_atom": 17, "magnetic_order": "none"}, "notes_on_the_results": {"notes": ["The values leave out spin–orbit coupling, which takes the crystal's gap from 0.52 to 0.29 eV, and can move both band edges. If it inverts the bands, the real face may have states that cross the gap."]}, "run_times": {"this_property": ["The learned potential PET-OMat, first guess at the structure, which DFT may not use (4 atoms): 9 s on 4 vCPUs (AMD EPYC).", "The learned potential PET-OMat, screening and relaxations of candidate slabs, 3 runs (at most 128 atoms): from 29 s (1 face) to 2.1 min (12 faces) on 16 vCPUs (Intel Xeon), summing to 3.3 min.", "r²SCAN+rVV10 relaxation in a fixed cell (28 atoms, 9 k-points, cell with vacuum, 4 steps): 48 s on 4 vCPUs (AMD EPYC 9R45).", "r²SCAN+rVV10 relaxation in a fixed cell, 5 runs (cell with vacuum): from 30 s (28 atoms, 10 k-points, 4 steps) to 1.9 min (24 atoms, 40 k-points, 4 steps) on 16 vCPUs (AMD EPYC), summing to 5.0 min.", "r²SCAN+rVV10 relaxation in a fixed cell (40 atoms, 10 k-points, cell with vacuum, 5 steps): 6 s on one H100 GPU.", "r²SCAN+rVV10 single point, 15 runs: from 15 s (16 atoms, 15 k-points, cell with vacuum) to 4.1 min (48 atoms, 42 k-points, cell with vacuum) on 16 vCPUs (AMD EPYC), summing to 17 min.", "r²SCAN+rVV10 single point, 5 runs: from 17 s (4 atoms, 315 k-points) to 1.8 min (4 atoms, 1,428 k-points) on 4 vCPUs, summing to 3.5 min.", "r²SCAN+rVV10 single point with band energies, 2 runs (40 atoms, cell with vacuum): 2.0 min (16 k-points, bands at 20 k-points) and 2.2 min (21 k-points, bands at 18 k-points) on 16 vCPUs (AMD EPYC).", "r²SCAN+rVV10 single point with band energies, 2 runs (4 atoms, bands at 1 k-point): 9 s (196 k-points) and 11 s (108 k-points) on 4 vCPUs.", "HSE06 single point (4 atoms, 108 k-points): 15 s on 16 vCPUs (AMD EPYC).", "HSE06 single point, 3 runs (cell with vacuum): from 12 min (16 atoms, 15 k-points) to 16 min (28 atoms, 8 k-points) on 16 vCPUs (AMD EPYC), summing to 41 min.", "Together these used 19 vCPU-hours and 6 s of an H100.", "These runs were for 4 cuts of its faces together."]}}